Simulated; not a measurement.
{"formula": "Ba8IrAu2", "space_group": "C2/m", "property": "relaxed structure and formation energy", "method": {"name": "r²SCAN+rVV10", "program": "dft", "known_error": "On layered crystals in our tests, it missed measured formation enthalpies by 0.08 eV per atom and volumes by 1.9% on average. Its competing phases and elements may have used any of our builds. Put on one zero, their energies agreed within 0.13 meV per atom in nine of ten, but about one magnetic run in fifty ended in another state."}, "notes": ["A learned potential took the relaxation's first steps, and DFT finished it. No distortion of lower symmetry was looked for, except any that an order of spins or orbitals brings, so the crystal may be unstable against one.", "In our tests the cohesive energies of 22 transition metals missed by 0.4 eV per atom on average, and a compound carries its elements' errors in proportion.", "The states at the Fermi level are averaged over about 0.1 eV.", "A label such as Ba1 counts that element's sites, in the structure's order.", "The formation energy is relative to bcc Ba, fcc Ir and fcc Au."], "caution": "Some of these results are doubtful; see the notes after them.", "values": {"formation_energy_eV_per_atom": -0.332, "cohesive_energy_eV_per_atom": 3.33, "band_gap_eV": 0.0, "states_at_fermi_level_per_eV_per_atom": 0.74, "unenhanced_sommerfeld_coefficient_mJ_per_K2_per_mol_of_atoms": 1.75, "density_g_per_cm3": 5.17, "volume_Å3_per_atom": 49.17, "magnetic_order": "ferrimagnetic", "kind_of_order_is_decided_in_this_method": true, "net_moment_μB_per_formula_unit": 0.11, "dimensions_of_bonding": 2, "is_polar": false, "nearest_neighbours_Å": {"Ba–Ir": 2.99, "Ba–Au": 3.18}, "neighbours": {"Ba1": "1 Ir at 2.99 Å and 1 Au at 3.27 Å (Ir–Ba–Au 78°)", "Ba2": "1 Au at 3.18 Å", "Ba3": "1 Ir at 3.07 Å and 2 Au at 3.28 Å", "Ir": "6 Ba (2 at 2.99 and 4 at 3.07 Å) [octahedron]", "Au": "6 Ba (1 at 3.18, 1 at 3.27 and 4 at 3.28 Å) [octahedron, angles 81 to 95°]"}, "shortest_distances_of_other_pairs_Å": {"Ir–Au": 3.94}, "energy_above_hull_meV_per_atom": null}, "structure": {"cell": {"a": 15.128, "b": 9.138, "c": 7.828, "beta": 91.52}, "sites": [["Ba", "4i", 0.1212, 0, 0.3078], ["Ba", "4i", 0.3659, 0, 0.6495], ["Ba", "8j", 0.1165, 0.2364, 0.8417], ["Ir", "2a", 0, 0, 0], ["Au", "4i", 0.2606, 0, 0.9961]], "relaxed_in": "r²SCAN+rVV10", "before_relaxation": {"source": "a calculated one from the Alexandria database", "space_group": "C2/m", "cell": {"a": 15.327, "b": 9.31, "c": 7.943, "beta": 91.06}, "sites": [["Ba", "4i", 0.1204, 0, 0.3091], ["Ba", "4i", 0.3723, 0, 0.6586], ["Ba", "8j", 0.1181, 0.2347, 0.8414], ["Ir", "2a", 0, 0, 0], ["Au", "4i", 0.2616, 0, 0.9975]]}}, "notes_on_the_results": {"notes": ["The energy above the hull has no value, since the competing phases weren't searched for spins that no one atom holds, which could lower them too. Nor were the elements, so the formation energy may be too low. The crystal's state without spin lies at least 51 meV per atom above the hull, by our list of measured and predicted phases in the same method, and perhaps much more. Another structure of this formula, one from Alexandria in space group C2/m too but with its atoms arranged differently, lies 16 meV per atom below the crystal's state without spin.", "The strongest bonds, judged by their lengths, form layers, and the shortest contact between those is Ba–Ba at 4.51 Å.", "The spin density's absolute value adds up to 2.27 μB per formula unit, and the moments within atomic spheres, without their signs, to 0.11. Before it's relaxed, this state lies 4.2 meV per atom below the one without spin, and 4.3 on a finer k-mesh. Another pattern of the spins is too close in energy to rank, so the pattern is in doubt, and with it the bands near the Fermi level. DFT often gives a metal weak moments that the real one lacks, so this one's may not be real.", "Its bands and formation energy have no values with spin–orbit coupling, since the run with it ended with other moments than the run without, which may or may not be the coupling's doing. Those runs have no gap, with the coupling or without it.", "The Ba–Ba contact of 4.51 Å isn't counted as a bond, but is at most 5% longer than the bonds in Ba metal, so the crystal's bonding may well be three-dimensional after all."]}, "run_times": {"relaxation_and_ground_state": ["The learned potential PET-MAD, first guess at the structure, which DFT may not use (11 atoms): 17 s on 4 vCPUs (AMD EPYC).", "r²SCAN+rVV10 single point (11 atoms, 24 k-points, spin-polarised): 1.7 min on 4 vCPUs (Intel Xeon).", "r²SCAN+rVV10 single point, 2 runs (11 atoms, 72 k-points, light settings): 6 s and 31 s (spin-polarised) on 16 vCPUs (Intel Xeon).", "r²SCAN+rVV10 relaxation, 2 runs (11 atoms): 20 s (192 k-points, 2 steps) and 29 s (72 k-points, 6 steps) on 16 vCPUs (Intel Xeon).", "r²SCAN+rVV10 single point, 18 runs: from 86 s (11 atoms, 48 k-points, light settings) to 17 min (22 atoms, 24 k-points, spin-polarised, light settings) on 4 vCPUs (Intel Xeon), summing to 1.7 h.", "r²SCAN+rVV10 single point, 2 runs (spin-polarised): 5.5 min (11 atoms, 432 k-points) and 7.2 min (22 atoms, 96 k-points) on 16 vCPUs (Intel Xeon).", "r²SCAN+rVV10 relaxation (11 atoms, 192 k-points, spin-polarised, 5 steps): 4.7 min on 16 vCPUs (Intel Xeon).", "r²SCAN+rVV10 single point with band energies (11 atoms, 192 k-points, bands at 121 k-points, spin-polarised): 6.2 min on 16 vCPUs (Intel Xeon).", "r²SCAN+rVV10 single point with density of states (11 atoms, 48 k-points, 384-point k-mesh for the density of states, spin-polarised): 4.2 min on 4 vCPUs (Intel Xeon).", "r²SCAN+rVV10+SOC single point with density of states (11 atoms, 48 k-points, 384-point k-mesh for the density of states): 32 min on 16 vCPUs (Intel Xeon).", "Together these used 23 vCPU-hours."]}}